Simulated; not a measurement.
{"formula": "Ca3Co8B6", "space_group": "Fmmm", "property": "relaxed structure and formation energy", "method": {"name": "r²SCAN", "program": "dft", "known_error": "On alloys and other crystals with few anions or none in our tests, it missed measured formation enthalpies by 0.05 eV per atom and volumes by 1.5% on average. Its competing phases and elements may have used any of our builds. Put on one zero, their energies agreed within 0.13 meV per atom in nine of ten, but about one magnetic run in fifty ended in another state."}, "notes": ["A learned potential took the relaxation's first steps, and DFT finished it. No distortion of lower symmetry was looked for, except any that an order of spins or orbitals brings, so the crystal may be unstable against one.", "The hull is built from a list of measured and predicted phases of these elements, in the same method. Most of those were relaxed by a learned potential and then loosely by DFT, which in a few left the potential's cell as it was.", "In our tests the cohesive energies of 22 transition metals missed by 0.4 eV per atom on average, and a compound carries its elements' errors in proportion.", "The states at the Fermi level are averaged over about 0.1 eV.", "A label such as Ca1 counts that element's sites, in the structure's order.", "The formation energy is relative to fcc Ca, ferromagnetic fcc Co (lower in r²SCAN than its usual form) and α-rhombohedral B.", "Our list of phases has no other structure of this formula, so none was compared.", "r²SCAN puts the magnetic metals Cr, Fe and Co too low in energy beside many of their compounds, so one that has been made can seem unstable, most of all where that element is among its competing phases. In our tests, the formation energies of CoSb, Co₂P, Zr₂Co, HfCo₂, FeGe, FeSi and Cr₃Si lay about 0.1 to 0.2 eV per atom above measured ones, but those of Pt's alloys with Cr or Fe (CrPt₃, FePt, FePt₃ and Fe₃Pt) lay about as far below."], "structure": {"cell": {"a": 5.103, "b": 9.152, "c": 15.953}, "sites": [["Ca", "4a", 0, 0, 0], ["Ca", "8i", 0, 0, 0.1829], ["Co", "8f", 0.25, 0.25, 0.25], ["Co", "8i", 0, 0, 0.416], ["Co", "16j", 0.25, 0.25, 0.0854], ["B", "8h", 0, 0.3347, 0], ["B", "16m", 0, 0.1616, 0.3303]], "relaxed_in": "r²SCAN", "before_relaxation": {"source": "a guess, made by putting other elements into another crystal's structure, and relaxing or resizing it with learned potentials", "space_group": "Fmmm", "cell": {"a": 5.128, "b": 9.155, "c": 15.955}, "sites": [["Ca", "4a", 0, 0, 0], ["Ca", "8i", 0, 0, 0.1829], ["Co", "8f", 0.25, 0.25, 0.25], ["Co", "8i", 0, 0, 0.4154], ["Co", "16j", 0.25, 0.25, 0.0854], ["B", "8h", 0, 0.3336, 0], ["B", "16m", 0, 0.1628, 0.3305]]}}, "values": {"formation_energy_eV_per_atom": -0.262, "energy_above_hull_meV_per_atom": 43, "cohesive_energy_eV_per_atom": 5.04, "band_gap_eV": 0.0, "states_at_fermi_level_per_eV_per_atom": 0.36, "unenhanced_sommerfeld_coefficient_mJ_per_K2_per_mol_of_atoms": 0.85, "density_g_per_cm3": 5.85, "volume_Å3_per_atom": 10.96, "magnetic_order": "none", "dimensions_of_bonding": 3, "is_polar": false, "nearest_neighbours_Å": {"Co–B": 1.98, "Ca–B": 2.78, "Ca–Co": 2.83}, "neighbours": {"Ca1": "12 Co (4 at 2.88 and 8 at 2.95 Å), 2 Ca at 2.92 Å and 6 B (4 at 2.97 and 2 at 3.06 Å)", "Ca2": "8 B (2 at 2.78, 4 at 2.96 and 2 at 3.10 Å), 10 Co (4 at 2.83, 2 at 3.00 and 4 at 3.05 Å) and 3 Ca (1 at 2.92 and 2 at 3.33 Å)", "Co1": "4 B at 1.98 Å, 4 Co (2 at 2.55 and 2 at 2.63 Å) and 4 Ca at 2.83 Å", "Co2": "4 B (2 at 2.01 and 2 at 2.02 Å), 5 Co (4 at 2.62 and 1 at 2.68 Å) and 4 Ca (2 at 2.88 and 2 at 3.00 Å)", "Co3": "4 B at 2.02 Å, 6 Co at 2.55 to 2.72 Å and 4 Ca (2 at 2.95 and 2 at 3.05 Å)", "B1": "6 Co at 2.02 Å and 3 Ca (2 at 2.97 and 1 at 3.06 Å)", "B2": "5 Co (2 at 1.98, 1 at 2.01 and 2 at 2.02 Å) and 3 Ca (1 at 2.78 and 2 at 2.96 Å)"}, "lowest_mixture_of_other_formulas": [{"formula": "CaCo2B2", "space_group": "I4/mmm", "share_of_atoms": 0.882, "formation_energy_eV_per_atom": -0.346, "structure_is_from": "OQMD"}, {"formula": "Co", "share_of_atoms": 0.118}], "energy_above_that_mixture_meV_per_atom": 43}, "notes_on_the_results": {"notes": ["The relaxed crystal is itself among the listed phases, one built by analogy with a form of Ca₃Rh₈B₆.", "No lower state came from starting with parallel or opposed spins."]}, "run_times": {"relaxation_and_ground_state": ["The learned potential PET-OMat, first guess at the structure, which DFT may not use (17 atoms): 10 s on 4 vCPUs (AMD EPYC).", "r²SCAN single point, 2 runs (17 atoms): 21 s (320 k-points, light settings) and 22 s (48 k-points, spin-polarised) on 4 vCPUs (AMD EPYC).", "r²SCAN single point, 15 runs: from 13 s to 42 s (both of those: 17 atoms, 320 k-points, spin-polarised, light settings) on 16 vCPUs (AMD EPYC), summing to 5.9 min.", "r²SCAN relaxation (17 atoms, 240 k-points, 5 steps): 13 s on 16 vCPUs (AMD EPYC).", "r²SCAN single point with band energies (17 atoms, 320 k-points, bands at 229 k-points): 24 s on 16 vCPUs (AMD EPYC).", "Together these used 1.8 vCPU-hours."]}}